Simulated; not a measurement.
{"formula": "FeOTe", "space_group": "Cmmm", "property": "plasma frequency and Fermi velocity", "method": {"name": "r²SCAN", "program": "The DFT code and BoltzTraP2 26.3.1", "known_error": "In our tests on 28 metals, its plasma frequencies missed the measured ones by 13% in the median and were mostly too high, most of all in the magnets Fe and FeSn, at 1.7 and 2.6 times the measured."}, "notes": ["BoltzTraP2 interpolated the bands from 12657 irreducible k-points. The sums over the Fermi surface are at 300 K, without spin–orbit coupling. The plasma frequency is Drude's, unscreened. All electrons are taken to have one mean free path λ, which isn't calculated. Correlations that make electrons heavier are left out.", "These are the figures of the magnetic order that is given, and can change much with that order.", "The remaining notes are on the crystal's structure and ground state.", "Without a U, r²SCAN can turn an insulating oxide or halide with moments into a metal.", "r²SCAN can give a metal moments that are too large, or that the real one lacks, and can choose the wrong order."], "caution": "The crystal's structure or ground state is in some doubt; see the notes after the results.", "values": {"plasma_frequency_eV": 4.53, "rms_fermi_velocity_1e5_m_per_s": 4.81, "resistivity_times_mean_free_path_1e-16_ohm_m2": 15.0, "lowest_plasma_frequency_eV": 0.89, "highest_plasma_frequency_eV": 5.9, "resistivity_times_mean_free_path_along_best_axis_1e-16_ohm_m2": 8.99, "resistivity_times_mean_free_path_along_worst_axis_1e-16_ohm_m2": 216}, "structure": {"cell": {"a": 3.868, "b": 4.494, "c": 5.869}, "sites": [["Fe", "2a", 0, 0, 0], ["O", "2b", 0.5, 0, 0], ["Te", "2d", 0, 0, 0.5]], "relaxed_in": "r²SCAN", "starting_structure": "a calculated one from the Alexandria database"}, "ground_state": {"method": "r²SCAN", "program": "dft", "energy_above_hull_meV_per_atom": 214, "magnetic_order": "antiferromagnetic"}, "notes_on_the_results": {"notes": ["The plasma frequency is 5.90 eV along b, 5.09 along a and 0.89 along c, with a root mean square of 4.53. On their own k-mesh, these sums have 0.58 states per eV and atom at the Fermi level.", "The resistivity times λ is 8.99 × 10⁻¹⁶ Ω m² along b, 12.0 along a and 216 along c, with a harmonic mean of 15.0.", "The remaining notes are on the crystal's structure and ground state.", "The crystal's relaxation began in space group Pmmn with 6 atoms in the primitive cell, and ended within 0.03 Å of the higher symmetry of space group Cmmm.", "Another structure of this formula, one from Alexandria in space group Amm2, lies 49 meV per atom below the crystal."]}, "run_times": {"this_property": ["r²SCAN single point with band energies, 23 runs (6 atoms, 936 k-points, spin-polarised): from 15 s (bands at 320 k-points) to 66 s (bands at 599 k-points) on 16 vCPUs, summing to 9.9 min.", "BoltzTraP2, band interpolation and Boltzmann transport, 3 runs (6 atoms, 8 bands): from 16 s (230 irreducible k-points) to 26 s (1,661 irreducible k-points) on 4 vCPUs (Intel Xeon), summing to 60 s.", "BoltzTraP2, band interpolation and Boltzmann transport, 2 runs (6 atoms, 8 bands): 49 s (4,498 irreducible k-points) and 9.6 min (12,657 irreducible k-points) on 32 vCPUs (AMD EPYC).", "Together these used 8.3 vCPU-hours."]}}